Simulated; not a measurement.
{"formula": "AgCm3SnS7", "space_group": "P6_3", "property": "electric field gradients and quadrupole couplings", "method": {"name": "r²SCAN", "program": "dft", "known_error": "In our tests on 74 crystals, none a known magnet or with a U, 83 quadrupole couplings lay typically 10% from the measured ones, but small ones can be far off, and in four salts with nearly degenerate d orbitals Fe's Mössbauer splittings were mostly 1.6 to 3 times too large."}, "notes": ["The gradients are for atoms at rest. Vzz is the tensor's principal value of largest size. A coupling is the size of eQVzz/h, for the isotope's tabulated quadrupole moment Q (Stone, IAEA, INDC(NDS)-0833, 2021). A site's number counts its element's sites in the structure's order.", "Spin–orbit coupling is left out, which can move the gradients at and beside Cm and Sn. In our tests it moved some heavy elements' by next to nothing, and Bi's in Bi₂Se₃ by over half.", "The gradients are those of the magnetic state, whose order, uneven filling of the orbitals or slight distortion can give a site a gradient or an asymmetry that the structure's symmetry forbids. Where it makes a site's atoms differ, the largest is given. An NQR line leaves out the hyperfine field of that order, which would split it.", "The remaining notes are on the crystal's structure and ground state.", "Nearly all the compounds of Cm from which the hull is built are copies of like elements' compounds, so a missing competing phase is likelier than usual.", "The gap in r²SCAN is typically 20 to 30% too narrow, by our tests.", "r²SCAN can choose the wrong magnetic order, or give one to a crystal that really has none."], "caution": "The crystal's structure or ground state is in some doubt; see the notes after the results.", "values": {"sites": {"Ag": {"Vzz_1e21_V_per_m2": 14.3, "asymmetry": 0.0}, "Cm": {"Vzz_1e21_V_per_m2": null}, "Sn": {"Vzz_1e21_V_per_m2": -3.31, "asymmetry": 0.0}, "S1": {"Vzz_1e21_V_per_m2": 13.5, "asymmetry": 0.0, "Vzz_axis": "along c (towards a neighbouring Sn)", "isotope": "33S", "quadrupole_coupling_size_MHz": 22.7, "highest_NQR_line_MHz": 11.4}, "S2": {"Vzz_1e21_V_per_m2": 11.8, "asymmetry": 0.1, "Vzz_axis": "towards a neighbouring Sn", "isotope": "33S", "quadrupole_coupling_size_MHz": 19.8, "highest_NQR_line_MHz": 9.89}, "S3": {"Vzz_1e21_V_per_m2": 3.85, "asymmetry": 0.48, "Vzz_axis": "towards a neighbouring Ag", "isotope": "33S", "quadrupole_coupling_size_MHz": 6.46, "highest_NQR_line_MHz": 3.35}}}, "structure": {"cell": {"a": 10.022, "c": 6.219}, "sites": [["Ag", "2a", 0, 0, 0], ["Cm", "6c", 0.1473, 0.3618, 0.1796], ["Sn", "2b", "1/3", "2/3", 0.7472], ["S", "2b", "1/3", "2/3", 0.3645], ["S", "6c", 0.0873, 0.5667, 0.923], ["S", "6c", 0.1176, 0.2727, 0.61]], "relaxed_in": "r²SCAN", "starting_structure": "a guess, made by putting other elements into another crystal's structure, with its cell estimated from like compounds, by learned potentials and a fit to DFT's volumes"}, "ground_state": {"method": "r²SCAN", "program": "dft", "energy_above_hull_meV_per_atom": 6, "magnetic_order": "ferrimagnetic", "kind_of_order_is_decided_in_this_method": false}, "notes_on_the_results": {"notes": ["In 10²¹ V/m², Vzz comes out as −19.9 (asymmetry 0.26) at Cm. That isn't given as a value, since the f shell may be partly filled, and this calculation can't be relied on for which of its orbitals are filled.", "By Löwdin's projections, S1's p orbital along the axis of Vzz holds 1.33 electrons, and the two across it 1.66 each on average; S2's p orbital along the axis of Vzz holds 1.36 electrons, and the two across it 1.65 each on average; S3's p orbital along the axis of Vzz holds 1.57 electrons, and the two across it 1.59 each on average. These counts move charge from anions to cations, so they compare only between sites with like neighbours, and to about 0.03 electron. In our tests such counts followed large changes of a gradient, but not always those of about 10%.", "The remaining notes are on the crystal's structure and ground state.", "The crystal's relaxation moved far from the starting structure.", "The magnetic order is undecided, since the lowest states are too close to rank with confidence.", "The gap depends on the order: in r²SCAN and on the same k-points, another state, with opposed spins and no net moment, has a gap that is 0.06 eV wider."]}, "run_times": {"this_property": ["r²SCAN single point with electric field gradients (24 atoms, 96 k-points, spin-polarised): 86 s on 16 vCPUs (AMD EPYC).", "r²SCAN single point (24 atoms, 96 k-points, spin-polarised): 1.9 min on 16 vCPUs (AMD EPYC).", "Together these used 53 vCPU-minutes."]}}